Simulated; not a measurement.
{"material": "amorphous La₀.₉Ti₀.₁O₀.₉₄N₀.₄ on 4H-SiC", "family": "amorphous insulators on GaN and silicon carbide", "design": {"channel": "4H-SiC", "host": "La", "guest": "Ti", "share": 0.1, "nitrogen": 0.3}, "what": "one cell of amorphous La₀.₉Ti₀.₁O₀.₉₄N₀.₄", "formula": "La36Ti4N16O38", "method": "Quenched from the melt with the learned potential PET-MAD, which also gave the vibrations, and relaxed with its cell in r²SCAN (our DFT code). The gap with vibrations is from one snapshot, so its difference from the gap at rest is noisy. A gap is at Γ. It passes over one filled level for every 20 anions, and up to as many empty ones that are spread over fewer than ten atoms. The optical permittivity is from r²SCAN in VASP.", "check_against_measurements": {"summary": "Barriers for holes were compared with 18 photoemission values from three groups, mostly of simple oxides on GaN. A change of insulator within one group's values was 0.63 eV off, against 1.03 eV for predicting no change, but among the metal oxides alone it was hardly better than predicting no change. Barriers for electrons failed the same check (1.6 eV off, no better than no change), and oxynitrides, the interface's own dipole and the other properties are unchecked.", "properties": {"barrier for holes": {"bar": "missed, with an error in a change of 0.63 eV, where 0.5 was allowed and predicting no change gives 1.03", "least_change_taken_as_resolved": "0.65 eV"}}, "failed": {"barrier for electrons": "an error in a change of 1.63 eV, against a bar of 0.50 and 1.60 for predicting no change"}}, "known_limit": "Against 12 measured cases on GaN and SiC, ten of this method's conduction edges were within about 0.8 eV, as often high as low. MgO's was about 3 eV too low, and that of an oxide of Al and Ti 1.5 eV too high. So a change in the barrier for electrons between insulators was no better than predicting none.", "caveats": ["By our own rule, a cell is partly crystallised if its cations' strongest Bragg peak is over half a perfect crystal's. Glassy ones have 0.15 to 0.4 of it, and some lie between.", "The hybrid's gaps of these glasses can miss those of real films by about 2 eV either way. Silica's is 9.9 eV against a measured 8.9 (Afanas'ev and Stesmans, 2000), and MgO's barriers on GaN are 2.3 eV for holes and 0.1 for electrons, against a measured 1.2 and 2.8 (Supardan and colleagues, 2019)."], "quench_ps": 13.8, "partly_crystallised": false, "density_g_cm3": 5.685, "optical_permittivity_zz": 4.813, "gap_ev": {"r2scan": 2.406, "hse06": 3.154, "dielectric_dependent_pbe0": 3.573, "dielectric_dependent_pbe0_with_vibrations": 3.46}, "cations": {"La": {"anions_around": 5.694, "median_bond_angstrom": 2.47}, "Ti": {"anions_around": 4.0, "median_bond_angstrom": 1.901}}, "largest_force_left_ev_angstrom": 0.032, "structure_from_learned_potential": {"lattice_angstrom": [[12.005, 0.0, 0.0], [0.0, 12.005, 0.0], [0.0, 0.0, 12.005]], "sites_fractional": [["La", 0.8915, 0.1378, 0.1947], ["La", 0.4417, 0.2896, 0.4983], ["La", 0.839, 0.8638, 0.9804], ["La", 0.1405, 0.622, 0.1876], ["Ti", 0.1067, 0.814, 0.0059], ["La", 0.7839, 0.5844, 0.7689], ["La", 0.1279, 0.0907, 0.583], ["La", 0.2232, 0.1931, 0.319], ["N", 0.4875, 0.9333, 0.7995], ["La", 0.0725, 0.8255, 0.6891], ["N", 0.7363, 0.7771, 0.1327], ["O", 0.2687, 0.2426, 0.9921], ["La", 0.5872, 0.098, 0.354], ["La", 0.665, 0.4152, 0.243], ["N", 0.952, 0.9661, 0.5497], ["N", 0.2478, 0.2262, 0.5133], ["O", 0.7318, 0.9645, 0.8422], ["La", 0.8538, 0.412, 0.0245], ["N", 0.0262, 0.2886, 0.3392], ["Ti", 0.9772, 0.4333, 0.3041], ["La", 0.6269, 0.821, 0.7266], ["N", 0.0291, 0.8882, 0.8897], ["La", 0.2875, 0.7407, 0.5063], ["O", 0.7537, 0.6626, 0.574], ["O", 0.7065, 0.9247, 0.5649], ["La", 0.356, 0.8207, 0.8987], ["La", 0.6738, 0.4983, 0.5145], ["O", 0.4583, 0.35, 0.6782], ["La", 0.1891, 0.4188, 0.4884], ["La", 0.1288, 0.0687, 0.9229], ["O", 0.4848, 0.7564, 0.602], ["La", 0.3634, 0.5334, 0.0081], ["O", 0.0347, 0.4102, 0.9034], ["La", 0.9463, 0.3328, 0.7397], ["O", 0.6136, 0.5112, 0.708], ["O", 0.4944, 0.1027, 0.5166], ["La", 0.395, 0.0033, 0.6468], ["La", 0.1295, 0.5634, 0.8082], ["O", 0.4664, 0.6618, 0.8792], ["La", 0.8444, 0.0436, 0.7064], ["O", 0.3027, 0.4659, 0.829], ["O", 0.0106, 0.1405, 0.7485], ["O", 0.7814, 0.2146, 0.6596], ["O", 0.4242, 0.7533, 0.3664], ["N", 0.2492, 0.4676, 0.1446], ["O", 0.0026, 0.7736, 0.1211], ["N", 0.7901, 0.0862, 0.3786], ["N", 0.9859, 0.4938, 0.1581], ["O", 0.489, 0.8751, 0.0373], ["O", 0.2567, 0.0937, 0.7592], ["La", 0.8315, 0.2671, 0.4653], ["La", 0.5801, 0.0263, 0.9502], ["O", 0.337, 0.5475, 0.5178], ["O", 0.8433, 0.4362, 0.6042], ["La", 0.43, 0.2641, 0.0961], ["O", 0.7172, 0.7268, 0.886], ["N", 0.5109, 0.2184, 0.9125], ["O", 0.9713, 0.6601, 0.7247], ["Ti", 0.7317, 0.901, 0.2238], ["Ti", 0.8204, 0.9532, 0.4602], ["O", 0.406, 0.6795, 0.1355], ["N", 0.5994, 0.5782, 0.3513], ["N", 0.7714, 0.0033, 0.1136], ["La", 0.0562, 0.8719, 0.363], ["O", 0.0315, 0.1662, 0.062], ["O", 0.2103, 0.7731, 0.3032], ["O", 0.2298, 0.9191, 0.5883], ["O", 0.5863, 0.9134, 0.2899], ["O", 0.0788, 0.458, 0.6413], ["O", 0.3475, 0.3676, 0.3523], ["N", 0.8364, 0.4653, 0.3659], ["O", 0.4245, 0.1389, 0.2416], ["O", 0.0784, 0.7434, 0.5107], ["La", 0.6366, 0.3132, 0.7713], ["La", 0.6021, 0.7658, 0.4342], ["O", 0.7376, 0.5429, 0.1059], ["O", 0.6399, 0.3011, 0.4169], ["N", 0.7904, 0.4031, 0.8443], ["La", 0.9479, 0.5944, 0.5334], ["O", 0.7808, 0.2841, 0.152], ["La", 0.8475, 0.6537, 0.2272], ["La", 0.426, 0.5654, 0.7029], ["La", 0.3795, 0.8578, 0.2052], ["La", 0.4099, 0.5528, 0.2997], ["N", 0.8339, 0.8415, 0.3438], ["O", 0.0719, 0.5378, 0.3761], ["N", 0.2193, 0.9136, 0.0313], ["O", 0.2379, 0.7087, 0.7224], ["La", 0.1182, 0.3465, 0.0674], ["O", 0.1852, 0.6774, 0.9767], ["O", 0.141, 0.0382, 0.3766], ["La", 0.5985, 0.6797, 0.0419], ["La", 0.3385, 0.2667, 0.8103], ["O", 0.5013, 0.4437, 0.1315]]}, "structure_after_r2scan": {"lattice_angstrom": [[12.138, -0.376, -0.027], [-0.376, 12.476, 0.04], [-0.027, 0.04, 11.631]], "sites_fractional": [["La", 0.8929, 0.1452, 0.2083], ["La", 0.4274, 0.27, 0.475], ["La", 0.8394, 0.8801, 0.9755], ["La", 0.1549, 0.6232, 0.1931], ["Ti", 0.1111, 0.8185, 0.0225], ["La", 0.7761, 0.5922, 0.7737], ["La", 0.1173, 0.0937, 0.5903], ["La", 0.1792, 0.1927, 0.307], ["N", 0.4716, 0.9313, 0.8011], ["La", 0.0603, 0.8326, 0.692], ["N", 0.7451, 0.7827, 0.1324], ["O", 0.2647, 0.2466, 0.9922], ["La", 0.5955, 0.0915, 0.3402], ["La", 0.6659, 0.4215, 0.2352], ["N", 0.9497, 0.9543, 0.572], ["N", 0.2327, 0.2394, 0.5105], ["O", 0.7273, 0.9764, 0.8483], ["La", 0.8568, 0.4221, 0.0249], ["N", 0.0137, 0.3046, 0.3463], ["Ti", 0.9715, 0.4439, 0.3003], ["La", 0.6121, 0.8279, 0.7387], ["N", 0.0389, 0.8979, 0.9101], ["La", 0.2875, 0.7436, 0.5152], ["O", 0.7575, 0.652, 0.5671], ["O", 0.7062, 0.9142, 0.5693], ["La", 0.3546, 0.8005, 0.9005], ["La", 0.6694, 0.4926, 0.5156], ["O", 0.453, 0.3522, 0.6567], ["La", 0.1721, 0.4181, 0.4934], ["La", 0.1598, 0.0642, 0.96], ["O", 0.4956, 0.733, 0.6051], ["La", 0.3736, 0.5211, 0.0094], ["O", 0.0309, 0.4071, 0.9057], ["La", 0.9325, 0.3439, 0.7374], ["O", 0.608, 0.5164, 0.7118], ["O", 0.477, 0.0969, 0.4978], ["La", 0.3834, 0.0224, 0.6643], ["La", 0.1288, 0.5686, 0.8119], ["O", 0.4702, 0.6594, 0.8774], ["La", 0.82, 0.0614, 0.6958], ["O", 0.2964, 0.4647, 0.829], ["O", 0.9833, 0.1669, 0.7066], ["O", 0.7563, 0.2252, 0.6586], ["O", 0.4334, 0.743, 0.3679], ["N", 0.2495, 0.4698, 0.1507], ["O", 0.0197, 0.7753, 0.1516], ["N", 0.7968, 0.0859, 0.3982], ["N", 0.995, 0.5047, 0.1523], ["O", 0.5033, 0.8584, 0.0371], ["O", 0.2366, 0.1015, 0.7693], ["La", 0.8201, 0.2756, 0.464], ["La", 0.5711, 0.0297, 0.9673], ["O", 0.3281, 0.5431, 0.4945], ["O", 0.8375, 0.4383, 0.5971], ["La", 0.4348, 0.2541, 0.0949], ["O", 0.7188, 0.7388, 0.8829], ["N", 0.4954, 0.2171, 0.8907], ["O", 0.9707, 0.6607, 0.7343], ["Ti", 0.7407, 0.8989, 0.2283], ["Ti", 0.827, 0.9487, 0.4692], ["O", 0.3946, 0.6762, 0.1322], ["N", 0.5957, 0.5716, 0.3509], ["N", 0.7876, 0.0032, 0.1212], ["La", 0.0617, 0.8661, 0.3574], ["O", 0.0681, 0.1585, 0.1144], ["O", 0.2217, 0.781, 0.3143], ["O", 0.2322, 0.9157, 0.6032], ["O", 0.5974, 0.9067, 0.2967], ["O", 0.0712, 0.4679, 0.6426], ["O", 0.3659, 0.2491, 0.2863], ["N", 0.834, 0.4805, 0.3561], ["O", 0.5196, 0.1024, 0.1514], ["O", 0.0796, 0.7458, 0.5156], ["La", 0.624, 0.3217, 0.7677], ["La", 0.6132, 0.7568, 0.4409], ["O", 0.7445, 0.555, 0.0971], ["O", 0.6363, 0.2974, 0.4015], ["N", 0.784, 0.4136, 0.8446], ["La", 0.9475, 0.5956, 0.5348], ["O", 0.7958, 0.2916, 0.1628], ["La", 0.855, 0.6611, 0.224], ["La", 0.424, 0.5628, 0.6948], ["La", 0.3945, 0.8515, 0.2075], ["La", 0.4128, 0.564, 0.3032], ["N", 0.838, 0.844, 0.3502], ["O", 0.0707, 0.5427, 0.3775], ["N", 0.2357, 0.91, 0.048], ["O", 0.2568, 0.6902, 0.7212], ["La", 0.1221, 0.3497, 0.0694], ["O", 0.1732, 0.6901, 0.9753], ["O", 0.1167, 0.0393, 0.3817], ["La", 0.6035, 0.6851, 0.0428], ["La", 0.3274, 0.2755, 0.7984], ["O", 0.5049, 0.4424, 0.1226]]}, "run_times": ["r²SCAN and HSE06 on the channel's crystal in our DFT code (8 atoms): 8 s on 16 vCPUs (Intel Xeon).", "melt, quench and vibrations of the glass with PET-MAD, 6 runs (94 atoms): 1,612 to 3,004 s each on 4 vCPUs (AMD EPYC).", "r²SCAN relaxation of the glass in our DFT code, 6 runs (94 atoms): 431 to 1,083 s each on 16 vCPUs (Intel Xeon).", "levels of the glass in our DFT code, once with HSE06 and twice with dielectric-dependent PBE0, 6 runs (94 atoms): 451 to 724 s each on 16 vCPUs (Intel Xeon).", "melt and quench of the insulator on the channel with PET-MAD, 10 runs (270 atoms): 1,192 to 2,024 s each on 16 vCPUs (AMD EPYC).", "r²SCAN relaxation of the stack in our DFT code, 10 runs (366 atoms): 416 to 1,172 s each on 16 vCPUs (Intel Xeon)."]}